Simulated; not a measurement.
{"formula": "CuSi2P3", "space_group": "Cc", "property": "point defect", "of": {"defect": "P on Si's site", "site": ["Si", "4a", 0.4834, 0.0824, 0.4958]}, "method": {"name": "r²SCAN supercell at one k-point, searched from several starting structures in PBEsol, corrected for its size, and set against HSE06's band edges", "program": "VASP 6.6.1, with our DFT code for the band edges and the permittivity, and pydefect 0.10.1 for the correction", "known_error": "This sort of defect wasn't checked systematically, but donors' levels deeper than 0.1 eV were 0.4 eV from measured ones on average, and anion vacancies' 0.6 eV; formation energies were 0.5 eV off for Schottky and Frenkel pairs, nearly all in halides, and a like calculation of neutral oxygen vacancies was 0.8 eV off."}, "notes": ["Only the nearest neighbours are listed, so longer bonds may be left out."], "caution": "Some of these results are doubtful; see the notes after them.", "structure": {"cell": {"a": 6.383, "b": 11.104, "c": 6.389, "beta": 109.06}, "sites": [["Cu", "4a", 0, 0.0859, 0], ["Si", "4a", 0.0054, 0.249, 0.497], ["Si", "4a", 0.4834, 0.0824, 0.4958], ["P", "4a", 0.1176, 0.0832, 0.3729], ["P", "4a", 0.1245, 0.2526, 0.8769], ["P", "4a", 0.1267, 0.4183, 0.374]], "relaxed_in": "r²SCAN", "starting_structure": "a calculated one from the Alexandria database"}, "values": {"host_band_gap_eV": 0.98, "stable_charges": [1, 0], "transition_levels": [{"charges": "+1/0", "above_valence_band_eV": 0.95, "below_conduction_band_eV": 0.03, "kind": "shallow donor"}], "formation_energy_with_fermi_level_at_valence_band_top_eV": {"+1": 0.44, "0": 1.39, "-1": 2.51}, "formation_energy_with_fermi_level_in_mid_gap_eV": 0.93, "growth_for_these_energies": {"favours_the_defect": "most", "chemical_potentials_from_elements_at_0_K_eV": {"P": -0.03, "Si": -0.48}, "in_equilibrium_with": ["solid Cu₂P₇ from the Materials Project", "solid CuP₁₀ from the Materials Project"]}, "opposite_growth": {"chemical_potentials_from_elements_at_0_K_eV": {"P": -0.52, "Si": 0.0}, "in_equilibrium_with": ["elemental Si", "solid Cu₄Si from our own calculations"], "adds_to_formation_energy_eV": 0.97}}, "ground_state": {"method": "r²SCAN", "program": "our DFT code", "energy_above_hull_meV_per_atom": 0, "magnetic_order": "none"}, "notes_on_the_results": {"notes": ["Charges from +1 to −1 were calculated, in a supercell of 48 atoms whose images lie 9.8 Å apart. There, at one mean-value k-point, away from Γ, VASP relaxed 14 defect structures with PBEsol, and then, with r²SCAN, the best at each charge that the defect held. A relaxation stops, often at its first step in the second functional, once it is predicted to gain under 4 meV more in the first or 8 meV in the second, and that gain is counted. One that runs out of steps may have up to 50 meV left. The size correction (after Kumagai and Oba) uses a static permittivity of 12.4 to 13.1 by axis, from our DFT code's perturbation theory with r²SCAN. That functional gives this crystal a direct gap of only 0.52 eV, so the permittivity is a rough one, from a coarse k-mesh that avoids the points of high symmetry. Of two sites it is on the one that is lowest at a charge of +1, by 0.05 eV in PBEsol. Its other charges were started only there, and on another site its levels may differ.", "Aligned by the mean electrostatic potential, HSE06's valence-band top lies 0.39 eV below r²SCAN's, and its conduction-band bottom 0.06 eV above r²SCAN's, whose gap is 0.52 eV with the supercell's settings. Unless it is said below, a deep level stays put while those edges move, so its depth changes by that edge's shift.", "The level (+1/0) is shallow: no deeper state of its electron was found by a search that began in PBEsol, and a hydrogen-like model with a calculated band mass of 0.38 free-electron masses binds it by roughly 0.032 eV. No negative state was found to be stable in the gap (though the crossing (+1/−1) lies only 0.06 eV inside the conduction band).", "At a charge of +1, it has 4 P at 2.18 to 2.29 Å, where Si had 4 P at 2.21 to 2.29 Å.", "At a charge of −1 it or the atoms near it can rearrange, but the best such structure that was found misses being stable by 0.15 eV where it comes nearest: it has 3 P at 2.17 to 2.25 Å, where Si had 4 P at 2.21 to 2.29 Å (of which 1 P is now 3.27 Å away), and lies 1.1 Å off the site.", "The remaining notes are on the crystal's structure and ground state.", "At its size, the gap in r²SCAN is typically 20 to 40% too narrow, by our tests, and can be under half the real one."]}, "run_times": {"this_property": ["Our DFT code, r²SCAN single point (12 atoms, 36 k-points): 8 s on 4 vCPUs (AMD EPYC).", "Our DFT code, HSE06 single point with band energies (12 atoms, 80 k-points, bands at 4 k-points): 1.9 min on 16 vCPUs (AMD EPYC).", "Our DFT code, r²SCAN single point with band energies (12 atoms, 100 k-points, bands at 4 k-points): 13 s on 4 vCPUs (AMD EPYC).", "Our DFT code, r²SCAN DFPT permittivity and Born charges with their ground state (12 atoms, 36 k-points): 66 s on 16 vCPUs (AMD EPYC).", "Our DFT code, r²SCAN DFPT Γ-point phonons with their ground state (12 atoms, 36 k-points): 7.7 min on 16 vCPUs (AMD EPYC).", "pydefect, finite-size charge corrections, 14 runs: 2 to 3 s each on 4 vCPUs (AMD EPYC), summing to 29 s.", "Its runs, timed or not, include those on the perfect crystal, and any on an element, but not those behind its hull of competing phases."]}}